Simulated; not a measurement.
{"formula": "Ca3SnTe4", "space_group": "P4/mmm", "property": "Seebeck coefficient against doping and temperature", "of": {"carriers": "holes"}, "method": {"name": "Boltzmann equation at a constant relaxation time, on HSE06's bands with spin–orbit coupling, as our own script fitted them to its levels and r²SCAN's", "program": "The DFT code and BoltzTraP2 26.3.1", "known_error": "In our tests on 16 doped crystals with gaps under 1 eV in r²SCAN, it missed 66 measured coefficients by 20 μV/K in the median, and nine in ten by under 70. Our checks add no k-points between the lines that a note describes, so a value can occasionally be off by several times what they show, above all where many bands cross near an edge, as in a supercell."}, "notes": ["Each mass is that of one parabolic band with as many holes and the same conductivity or Seebeck coefficient. Those are of the holes alone, and count the undoped crystal's own among them.", "While one sign of carrier conducts, the coefficient depends on how the relaxation time changes with energy, and not on its length. The second set of values has scattering in proportion to the density of states, which in doped crystals missed measurements by more, nearly always falling short, and sometimes had the wrong sign.", "Doping only moves the Fermi level in the static crystal's bands, which is crude at 10²¹ per cm³. Phonon drag and polarons are left out, and whether the crystal can be so doped or so heated isn't calculated.", "The remaining notes are on the crystal's structure and ground state.", "Without spin–orbit coupling, a narrow gap in r²SCAN+rVV10 of a compound of Sb, Te, Hg or Tl can be too wide as well as too narrow.", "With spin–orbit coupling a gap in r²SCAN+rVV10 is usually too narrow, so it needn't be nearer the real one than the gap without."], "caution": "Some of these results are doubtful; see the notes after them.", "values": {"net_doping_per_cm3": [1e+18, 1e+19, 1e+20, 1e+21], "seebeck_coefficient_microvolt_per_K": {"300 K": [391, 194, 39, null], "600 K": [455, 258, 81, null], "900 K": [461, 303, 123, null]}, "seebeck_coefficient_with_scattering_by_density_of_states_microvolt_per_K": {"300 K": [376, 180, 20, null], "600 K": [433, 235, 48, null], "900 K": [440, 268, 75, null]}, "seebeck_coefficient_by_axis_microvolt_per_K": {"a": {"300 K": [391, 194, 39, null], "600 K": [455, 258, 81, null], "900 K": [462, 303, 123, null]}, "c": {"300 K": [null, null, null, null], "600 K": [null, null, null, null], "900 K": [null, null, null, null]}}, "conductivity_over_relaxation_time_1e18_per_ohm_m_s": {"300 K": [0.24, 2.4, 18, null], "600 K": [0.21, 2.1, 16, null], "900 K": [0.19, 1.8, 15, null]}, "conductivity_over_relaxation_time_by_axis_1e18_per_ohm_m_s": {"a": {"300 K": [0.36, 3.6, 26, null], "600 K": [0.32, 3.1, 24, null], "900 K": [0.29, 2.7, 22, null]}, "c": {"300 K": [null, null, null, null], "600 K": [null, null, null, null], "900 K": [null, null, null, null]}}, "undoped_seebeck_coefficient_microvolt_per_K": {"600 K": 89, "900 K": 39}, "undoped_seebeck_coefficient_with_scattering_by_density_of_states_microvolt_per_K": {"600 K": 146, "900 K": 155}, "undoped_seebeck_coefficient_by_axis_microvolt_per_K": {"a": {"600 K": 92, "900 K": 40}, "c": {"600 K": null, "900 K": null}}, "undoped_conductivity_over_relaxation_time_1e18_per_ohm_m_s": {"600 K": 0.0024, "900 K": 0.063}, "undoped_conductivity_over_relaxation_time_by_axis_1e18_per_ohm_m_s": {"a": {"600 K": 0.0036, "900 K": 0.094}, "c": {"600 K": null, "900 K": null}}, "undoped_carriers_of_each_sign_per_cm3": {"600 K": 6300000000000000.0, "900 K": 1.9e+17}, "fermi_level_below_the_valence_band_top_eV": {"300 K": [-0.06, 0.01, 0.16, null], "600 K": [-0.17, -0.04, 0.15, null], "900 K": [-0.29, -0.11, 0.13, null]}, "conductivity_mass_in_electron_masses": {"300 K": [0.12, 0.12, 0.16, null], "600 K": [0.13, 0.14, 0.17, null], "900 K": [0.16, 0.16, 0.19, null]}, "seebeck_mass_in_electron_masses": {"300 K": [0.45, 0.42, 0.28, null], "600 K": [0.37, 0.36, 0.31, null], "900 K": [0.35, 0.35, 0.33, null]}, "highest_power_factor_over_relaxation_time_1e10_W_per_m_K2_s": {"300 K": 9.1, "600 K": 18, "900 K": 30}, "doping_at_that_power_factor_per_cm3": {"300 K": 1e+19, "600 K": 7e+20, "900 K": 8e+20}, "seebeck_coefficient_at_that_power_factor_microvolt_per_K": {"300 K": 172, "600 K": 55, "900 K": 71}, "with_a_coefficient_of_at_least_100_microvolt_per_K": {"highest_power_factor_over_relaxation_time_1e10_W_per_m_K2_s": {"600 K": 16, "900 K": 24}, "doping_at_that_power_factor_per_cm3": {"600 K": 3e+19, "900 K": 5e+19}, "seebeck_coefficient_at_that_power_factor_microvolt_per_K": {"600 K": 175, "900 K": 168}}, "gap_of_these_bands_eV": 0.86}, "structure": {"cell": {"a": 4.486, "c": 12.738}, "sites": [["Ca", "1a", 0, 0, 0], ["Ca", "2h", 0.5, 0.5, 0.2498], ["Sn", "1b", 0, 0, 0.5], ["Te", "1c", 0.5, 0.5, 0], ["Te", "1d", 0.5, 0.5, 0.5], ["Te", "2g", 0, 0, 0.2499]], "relaxed_in": "r²SCAN+rVV10", "starting_structure": "a calculated one, made by putting other elements into a structure from the Materials Project or the Crystallography Open Database and relaxing it with the learned potential PET-OMat"}, "ground_state": {"method": "r²SCAN+rVV10", "program": "dft", "energy_above_hull_meV_per_atom": 12, "magnetic_order": "none"}, "notes_on_the_results": {"notes": ["The bands are r²SCAN's, corrected by a fit to HSE06's own levels at 38 k-points. Near the edges the fit misses a point that is left out of it by about 2 meV, on average.", "The bands have a gap of 0.86 eV, against a gap of 0.67 eV in r²SCAN with spin–orbit coupling. HSE06 was made self-consistent on a thin k-mesh, which can widen a narrow gap by about 0.05 eV.", "The sums count the calculated bands' states within 1.2 eV of the band edges, with BoltzTraP2's limit on the Fermi function's argument (fd._FD_XMAX) set to 60. For the second set, our script finds the mean squared velocity at each energy in bins of 0.005 meV, on up to eight randomly shifted k-meshes.", "BoltzTraP2 interpolated the bands from 440 k-points that symmetry leaves distinct, and misses further points near the edges by about 6 meV. The crystal's lattice planes lie up to 12.7 Å apart, so each k-point near a band edge was put on a line of 16 across the zone, at right angles to those planes. As a check, the sums were repeated with lines of half as many, and with a Fourier series that is smoother from one line to the next, each time with other random shifts. That changes the given tables of Seebeck coefficients and conductivities by 5% or less, with a coefficient's size taken as at least 86 μV/K and at most 500. Any that it changes by over 5%, or doesn't give, is null, as is an axis's coefficient wherever its conductivity is. So is any mass or power factor that rests on one, or itself changes by over 10%, or whose best doping isn't settled. The values along an axis are null wherever it conducts under 2% as well as the best, since the fit's errors of a few meV can exceed the bands' own dispersion along it.", "The undoped crystal's own electrons and holes change the coefficient by 10 μV/K or more up to 10¹⁸ per cm³ at 900 K, and the second set's often at heavier doping and lower temperature too. Those values hang on the gap, and on giving electrons and holes the same relaxation time.", "The undoped values hang on the gap, and the coefficient above all on the assumption that electrons and holes have the same relaxation time. At 600 K they hold only for a perfect crystal, since a real one's defects can outnumber so few carriers. At 300 K so few carriers cross the gap that they aren't given.", "A Seebeck coefficient is also null where the Fermi level would lie over 0.5 eV beyond the gap, which wasn't calculated.", "The values without an axis are for grains of all orientations side by side. It can conduct under 5% as well along c as it does at best, so the coefficient there is of little use, and a few carriers of the other sign can set it.", "The highest power factor is sought among the dopings of 10¹⁷ to 10²¹ per cm³ that give the coefficient the carriers' own sign, and leave the Fermi level within 0.5 eV of the gap. At 600 and 900 K it is still rising at one of those limits. At 600 and 900 K its coefficient is under 100 μV/K in size, so the carriers' own conduction of heat would leave a poor thermoelectric."]}, "run_times": {"this_property": ["r²SCAN single point, 2 runs (8 atoms): 7 s (32 k-points) and 12 s (144 k-points) on 4 vCPUs (AMD EPYC).", "r²SCAN single point with band energies, 2 runs (8 atoms, 100 k-points): 11 s (bands at 4 k-points) and 20 s (bands at 69 k-points) on 4 vCPUs (AMD EPYC).", "r²SCAN+SOC single point with band energies, 6 runs (8 atoms, 100 k-points): from 9 s (bands at 6 k-points) to 37 s (bands at 87 k-points) on 16 vCPUs (AMD EPYC), summing to 2.3 min.", "Gaussian-process model of a hybrid's correction to the bands, 3 runs: 1 to 2 s each on 4 vCPUs, summing to 5 s.", "HSE06+SOC single point with band energies, 2 runs (8 atoms, 16 k-points, light settings): 51 s (bands at 14 k-points) and 81 s (bands at 18 k-points) on 16 vCPUs (AMD EPYC).", "r²SCAN+SOC single point with band energies, 2 runs (8 atoms, 100 k-points): 78 s (bands at 110 k-points) and 1.7 min (bands at 111 k-points) on 16 vCPUs (Intel Xeon).", "BoltzTraP2, band interpolation and Boltzmann transport, 3 runs (8 atoms, 4 bands): from 11 s (440 irreducible k-points) to 13 s (303 irreducible k-points) on 4 vCPUs (AMD EPYC), summing to 36 s.", "Together these used 2.1 vCPU-hours."]}}